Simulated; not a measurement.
{"fragment": "CH3CHC(O)CHCHCCH", "formula": "C7H7O", "face": "Mo(110)", "about": "Part of a network of reactions for the thermal atomic layer deposition of Mo on itself. The slab was cut from the crystal at rev-vdW-DF2's lattice (a = 3.149 Å), and is 6.7 Å thick, with its lowest 50% of atoms held. In rev-vdW-DF2's tests of this slab with Cl, CO and an adatom, a finer k-mesh than the energies' moved an energy of adsorption by up to 0.03 eV (1.5%), a wider cell (where the site was the same) by 0.02 eV (0.8%), and more held layers by 0.02 eV (0.9%), where the percentages are of those energies' mean size. ", "method": "Plane-wave PAW DFT. rev-vdW-DF2 made the structures and vibrations, from starts that learned potentials proposed, and r²SCAN+rVV10, optB88-vdW and RPBE are single points on those structures. optB88-vdW is close kin to rev-vdW-DF2, so their agreement shows little, and RPBE has no dispersion, so it binds large fragments too weakly. A star marks what is adsorbed. Each fragment is alone in its cell on a clean face, where a film that grows is crowded and rough. Energies are electronic, with no zero-point energy unless they say so. The slab is Mo64, with its lowest 32 atoms held, in a cell of 1.12 nm² by 25 Å, with a dipole correction. Its k-mesh is 2×2 shifted for structures and 3×3 for energies, which are extrapolated from a Gaussian smearing of 0.2 eV. Each energy had a search for lower electronic states. rev-vdW-DF2's also tested for a magnet, and the other methods have spin only where it found one. Free molecules and solids were relaxed in rev-vdW-DF2 too, in cells and meshes of their own, and each method has one cutoff for them and the slab. Atoms count as bonded within 1.22 times the sum of their covalent radii plus 0.1 Å, and hollows of different stacking aren't told apart. Wavenumbers are with the slab held still, so by the reduced mass the stretch of a bond to one of its atoms is too low, by up to about half where that atom is much the lighter.", "search": "The learned potential PET-MAD relaxed 112 starts, which were made by docking it at random sites. It then tried 96 changes to the lowest. Another learned potential relaxed 144 more starts. DFT relaxed 5 of the proposed structures.", "known_errors": ["Against 9 binding energies of H, O and small molecules on Ru, Rh and Ir, derived from measurements, the mean absolute error was 0.33 eV (29% of the mean size) in rev-vdW-DF2, 0.49 (43%) in r²SCAN+rVV10, 0.33 (29%) in optB88-vdW and 0.29 (25%) in RPBE. In rev-vdW-DF2, all of them were too strong. RPBE's error is mostly that of NH₃ and two alkanes, which it binds too weakly or not at all. In rev-vdW-DF2, 7 differences between them of over 0.2 eV (0.61 on average) were 25% off, and 100% had the right sign. So rev-vdW-DF2 missed our pass mark (0.2 eV and 25%, with differences under 50% off and 85% right in sign). Trends between faces are barely tested. No measured case had a halogen, a precursor or a large ligand, or was on Mo or a compound.", "A random 75 early fragments were searched again, about three times as hard and from another seed. In rev-vdW-DF2 that found a state over 0.1 eV lower (3% of a mean formation energy) in 6 of them, by at most 0.8 eV. The larger ones among them had had about 50 to 65 starts on PET-MAD, where later ones have 112."], "first_starts_that_became_something_else_on_PET-MAD": {"CH3CHC(O)CHCHCHC*": 1}, "formation_energy_eV": {"reaction": "7 CH4(g) + H2O(g) → CH3CHC(O)CHCHCCH* + 11.5 H2(g)", "rev-vdW-DF2": 4.21, "r²SCAN+rVV10": 4.81, "optB88-vdW": 4.32, "RPBE": 7.18, "range": "2.97 eV, 58% of their mean size (0.60 eV without RPBE)", "signs": "agree"}, "in_rev-vdW-DF2": {"bonded": "C to 3 Mo (×2); C to 2 Mo (×3); C to 1 Mo; O to 2 Mo", "bonds_to_the_slab_Å": {"C1–Mo(s)": [2.19, 2.27, 2.32], "C3–Mo(s)": [2.19, 2.21, 2.32], "C4–Mo(s)": [2.48, 2.6], "C6–Mo(s)": [2.47, 2.52], "C8–Mo(s)": [2.25], "O9–Mo(s)": [2.13, 2.29], "C10–Mo(s)": [2.37, 2.66]}, "own_bonds_Å": {"C1–C3": 1.44, "C3–C4": 1.45, "C4–C6": 1.51, "C6–C8": 1.45, "C8–O9": 1.37, "C8–C10": 1.44, "C10–C12": 1.52}, "bader_charge_e": -2.4, "bader_charges_e": {"C1": -0.63, "C3": -0.57, "C4": -0.2, "C6": -0.24, "C8": 0.4, "O9": -1.11, "C10": -0.24, "C12": 0.03}, "work_function_eV": {"clean": 4.84, "with_it": 4.18}, "d_band_centre_of_the_bonded_atoms_when_clean_eV": -0.21, "largest_move_of_a_slab_atom_Å": 0.16, "wavenumbers_cm-1": "105 135 152 168 189 270 275 298 309 343 362 396 430 477 520 527 567 597 674 722 780 827 868 922 951 1010 1040 1045 1062 1142 1178 1222 1253 1290 1352 1372 1424 1435 2764 2906 2927 2950 2969 2996 3009", "poses_and_their_eV_above_it_on_the_structures_mesh": [["C to 3 Mo (×2); C to 1 Mo (×3); O to 2 Mo; C to 2 Mo", -0.01], ["C to 3 Mo (×2); C to 2 Mo (×3); C to 1 Mo; O to 2 Mo", 0.0], ["C to 3 Mo (×2); C to 2 Mo (×2); C to 1 Mo (×2); O to 2 Mo; H to 1 Mo", 0.07], ["C to 3 Mo (×2); C to 1 Mo (×2); C to 2 Mo (×2); O to 2 Mo", 0.09], ["C to 3 Mo (×2); C to 1 Mo (×4); O to 2 Mo; C to 2 Mo; H to 1 Mo", 0.1]], "structure_Å": "C1 0.00 0.00 1.60; H2 0.30 -0.42 2.57; C3 -1.25 0.73 1.54; C4 -2.53 0.25 2.03; H5 -2.54 -0.55 2.79; C6 -3.69 1.22 2.04; H7 -3.49 2.15 2.59; C8 -5.07 0.80 2.07; O9 -5.37 -0.50 1.74; C10 -6.16 1.74 2.17; H11 -7.13 1.20 2.26; C12 -6.08 2.94 3.10; H13 -6.17 2.63 4.15; H14 -6.89 3.65 2.88; H15 -5.13 3.49 2.99; Mo(s) -1.51 -0.89 0.08; Mo(s) 1.33 -0.83 0.07; Mo(s) 0.32 1.72 0.14; Mo(s) -2.35 1.84 -0.01; Mo(s) -5.05 1.84 0.08; Mo(s) -4.16 -0.97 0.05; Mo(s) -6.89 -0.81 0.06; Mo(s) -7.79 1.79 0.08"}, "run_times": ["a search for a fragment's poses with the learned potential PET-MAD (79 atoms): 813 s on 16 vCPUs (Intel Xeon).", "relaxations with a learned potential, and not DFT (79 atoms): 26 s on one shared H100.", "rev-vdW-DF2 relaxation of a slab, 6 runs (64 to 79 atoms): 29 to 402 s each on 16 vCPUs (AMD EPYC, Intel Xeon).", "rev-vdW-DF2 single point on a slab, with a search for lower electronic states, 4 runs (64 to 79 atoms): 20 to 768 s each on 16 vCPUs (AMD EPYC, Intel Xeon).", "r²SCAN+rVV10 single point on a slab, with a search for lower electronic states, 2 runs (64 to 79 atoms): 166 to 245 s each on 16 vCPUs (AMD EPYC).", "optB88-vdW single point on a slab, with a search for lower electronic states, 2 runs (64 to 79 atoms): 41 to 60 s each on 16 vCPUs (AMD EPYC).", "RPBE single point on a slab, with a search for lower electronic states, 2 runs (64 to 79 atoms): 45 to 66 s each on 16 vCPUs (AMD EPYC, Intel Xeon).", "rev-vdW-DF2 force constants of an adsorbate by finite differences in the DFT code, 3 runs (79 atoms): 457 to 2,449 s each on 16 vCPUs (AMD EPYC, Intel Xeon)."]}